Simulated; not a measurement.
{"formula": "BiMn7O12", "space_group": "C2/m", "property": "electric field gradients and quadrupole couplings", "method": {"name": "r²SCAN+U (U = 1.7 eV on Mn)", "program": "dft", "known_error": "In our tests on 74 crystals, none a known magnet or with a U, 83 quadrupole couplings lay typically 10% from the measured ones, but small ones can be far off, and in four salts with nearly degenerate d orbitals Fe's Mössbauer splittings were mostly 1.6 to 3 times too large."}, "notes": ["The gradients are for atoms at rest. Vzz is the tensor's principal value of largest size. A coupling is the size of eQVzz/h, for the isotope's tabulated quadrupole moment Q (Stone, IAEA, INDC(NDS)-0833, 2021, and for Bi arXiv:2503.19488). A site's number counts its element's sites in the structure's order. The gradients are calculated with harder PAW data than usual, which can change the gradients at elements other than Bi by about a tenth.", "Spin–orbit coupling is left out, which can move the gradients at and beside Bi. In our tests it moved some heavy elements' by next to nothing, and Bi's in Bi₂Se₃ by over half.", "The gradients are those of the magnetic state, whose order, uneven filling of the orbitals or slight distortion can give a site a gradient or an asymmetry that the structure's symmetry forbids. Where it makes a site's atoms differ, the largest is given. An NQR line leaves out the hyperfine field of that order, which would split it.", "The remaining notes are on the crystal's structure and ground state.", "r²SCAN+U can choose the wrong magnetic order, or give one to a crystal that really has none."], "caution": "Some of these results are doubtful; see the notes after them.", "values": {"sites": {"Bi": {"Vzz_1e21_V_per_m2": 3.8, "asymmetry": 0.78, "Vzz_axis": "at 87° to its shortest bond (to O)", "isotope": "209Bi", "quadrupole_coupling_size_MHz": 38.8, "highest_NQR_line_MHz": 6.14}, "Mn1": {"Vzz_1e21_V_per_m2": 9.6, "asymmetry": 0.29, "isotope": "55Mn", "quadrupole_coupling_size_MHz": 76.6, "highest_NQR_line_MHz": 22.6}, "Mn2": {"Vzz_1e21_V_per_m2": 9.31, "asymmetry": 0.31, "isotope": "55Mn", "quadrupole_coupling_size_MHz": 74.3, "highest_NQR_line_MHz": 21.9}, "Mn3": {"Vzz_1e21_V_per_m2": 9.28, "asymmetry": 0.29, "isotope": "55Mn", "quadrupole_coupling_size_MHz": 74.1, "highest_NQR_line_MHz": 21.9}, "Mn4": {"Vzz_1e21_V_per_m2": 0.84, "asymmetry": 0.96, "isotope": "55Mn", "quadrupole_coupling_size_MHz": 6.71, "highest_NQR_line_MHz": 1.79}, "Mn5": {"Vzz_1e21_V_per_m2": -1.57, "asymmetry": 0.69, "isotope": "55Mn", "quadrupole_coupling_size_MHz": 12.5, "highest_NQR_line_MHz": 3.49}, "O1": {"Vzz_1e21_V_per_m2": -5.96, "asymmetry": 0.42, "isotope": "17O", "quadrupole_coupling_size_MHz": 3.69, "highest_NQR_line_MHz": 1.07}, "O2": {"Vzz_1e21_V_per_m2": -5.49, "asymmetry": 0.46, "isotope": "17O", "quadrupole_coupling_size_MHz": 3.4, "highest_NQR_line_MHz": 0.983}, "O3": {"Vzz_1e21_V_per_m2": -5.84, "asymmetry": 0.45, "isotope": "17O", "quadrupole_coupling_size_MHz": 3.61, "highest_NQR_line_MHz": 1.05}, "O4": {"Vzz_1e21_V_per_m2": -5.52, "asymmetry": 0.5, "isotope": "17O", "quadrupole_coupling_size_MHz": 3.42, "highest_NQR_line_MHz": 0.981}}}, "structure": {"cell": {"a": 10.543, "b": 7.459, "c": 7.512, "beta": 134.97}, "sites": [["Bi", "2a", 0, 0, 0], ["Mn", "2b", 0, 0.5, 0], ["Mn", "2c", 0, 0, 0.5], ["Mn", "2d", 0, 0.5, 0.5], ["Mn", "4e", 0.25, 0.25, 0], ["Mn", "4f", 0.25, 0.25, 0.5], ["O", "4i", 0.306, 0, 0.135], ["O", "4i", 0.3114, 0, 0.49], ["O", "8j", 0.0035, 0.1755, 0.313], ["O", "8j", 0.1751, 0.3095, 0.1664]], "relaxed_in": "r²SCAN+U (U = 1.7 eV on Mn)", "starting_structure": "a calculated one from the Materials Project"}, "ground_state": {"method": "r²SCAN+U", "program": "dft", "energy_above_hull_meV_per_atom": 34, "magnetic_order": "ferromagnetic", "kind_of_order_is_decided_in_this_method": false}, "notes_on_the_results": {"notes": ["By Löwdin's projections, Bi's p orbital along the axis of Vzz holds 0.52 electrons, and the two across it 0.53 each on average. These counts move charge from anions to cations, so they compare only between sites with like neighbours, and to about 0.03 electron. In our tests an imbalance of under 0.2 electron followed the gradient poorly.", "At Mn1, Mn2, Mn3, Mn4, Mn5, O1, O2, O3 and O4, a coarser mesh of k-points may change the gradient by up to a quarter, or by 0.04 × 10²¹ V/m² where it is small.", "Where the asymmetry is near 1, Vzz's sign and axis say little.", "The remaining notes are on the crystal's structure and ground state.", "The electrons with a U may settle in several states, and this is the lowest that a search found in this cell.", "The crystal comes out as a metal with its U, which suits insulators: a U favours moments, and an order of charges or orbitals that would open a gap can be missed."]}, "run_times": {"this_property": ["r²SCAN+U single point with electric field gradients, 2 runs (20 atoms, spin-polarised, 800 eV cutoff): 2.7 min (448 k-points) and 8.6 min (864 k-points) on 16 vCPUs (AMD EPYC).", "r²SCAN+U single point (20 atoms, 448 k-points, spin-polarised): 88 s on 16 vCPUs (AMD EPYC).", "Together these used 3.4 vCPU-hours."]}}